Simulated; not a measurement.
{"formula": "MnCr3O8", "space_group": "Cmc2_1", "property": "magnetic ground state among collinear orders", "method": {"name": "r²SCAN+U (U = 1.7 eV on Mn and 1 eV on Cr)", "program": "dft", "known_error": "On oxides and halides with a U in our tests, it told rightly whether a magnet has a net moment or is an antiferromagnet in 158 of 184, missed measured ordered moments by 0.3 μB on average, and gave an order to 10 of 11 that really have none. Its competing phases and elements may have used any of our builds. Put on one zero, their energies agreed within 0.13 meV per atom in nine of ten, but about one magnetic run in fifty ended in another state."}, "notes": ["The moments are spins alone, and a site's is that within a sphere whose radius is about 0.4 of its atom's shortest bond.", "A label such as Cr1 counts that element's sites, in the structure's order.", "In our tests on oxides, the gap in r²SCAN with a U missed measured ones by 0.5 eV on average, and was about as often too wide as too narrow."], "caution": "Some of these results are doubtful; see the notes after them.", "values": {"magnetic_order": "ferromagnetic", "kind_of_order_is_decided_in_this_method": true, "net_moment_μB_per_formula_unit": 9.0, "magnetisation_T": 0.84, "site_moments_μB": {"Mn": 2.72, "Cr1": 1.79, "Cr2": 1.79, "O1": -0.14, "O3": -0.12, "O4": -0.09, "O5": -0.09, "O6": -0.13}, "list_of_orders": [{"order": "parallel spins", "energy_meV_per_magnetic_atom": 0}, {"order": "spins opposed in all of the Cr1–Mn pairs at 2.82 Å, none of the Cr1–Cr2 pairs at 2.84 Å, none of the Cr2–Cr2 pairs at 2.87 Å, none of the Cr2–Mn pairs at 3.40 Å and none at 3.49 Å", "energy_meV_per_magnetic_atom": 18.4}, {"order": "spins opposed in none of the Cr1–Mn pairs at 2.82 Å, half of the Cr1–Cr2 pairs at 2.84 Å, none of the Cr2–Cr2 pairs at 2.87 Å, half of the Cr2–Mn pairs at 3.40 Å and none at 3.49 Å", "energy_meV_per_magnetic_atom": 23}, {"order": "Cr opposed to Mn (spins opposed in all of the Cr1–Mn pairs at 2.82 Å, none of the Cr1–Cr2 pairs at 2.84 Å, none of the Cr2–Cr2 pairs at 2.87 Å, all of the Cr2–Mn pairs at 3.40 Å and all at 3.49 Å)", "energy_meV_per_magnetic_atom": 43}]}, "structure": {"cell": {"a": 5.772, "b": 9.921, "c": 8.716}, "sites": [["Mn", "4a", 0, 0.1599, 0], ["Cr", "4a", 0, 0.3285, 0.2609], ["Cr", "8b", 0.2486, 0.4166, 0.7821], ["O", "4a", 0, 0.0246, 0.1482], ["O", "4a", 0, 0.1753, 0.386], ["O", "4a", 0, 0.3227, 0.8715], ["O", "4a", 0, 0.4968, 0.1739], ["O", "8b", 0.2143, 0.2362, 0.1372], ["O", "8b", 0.2421, 0.0785, 0.8789]], "relaxed_in": "r²SCAN+U (U = 1.7 eV on Mn and 1 eV on Cr)", "starting_structure": "a calculated one from the Materials Project"}, "ground_state": {"method": "r²SCAN+U", "program": "dft", "energy_above_hull_meV_per_atom": 121}, "notes_on_the_results": {"notes": ["By their coarse meshes of k-points, the list's energies can be several meV off.", "This is the lowest state found from 26 collinear starts. The list's distances and energies, per Mn or Cr atom, are from rougher runs with fewer k-points, on the structure relaxed from parallel spins. With the two compared states relaxed and with the full k-points, the best other state lies 17.8 meV per Mn or Cr atom higher. The list leaves out further states, from +25 up.", "The electrons with a U may settle in several states, and this is the lowest that a search found in this cell."]}}